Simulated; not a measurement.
{"formula": "FeWO3F2", "space_group": "Cmcm", "property": "refractive index and optical absorption", "method": {"name": "r²SCAN+U by independent particles, moved to HSE06's gap, without excitons, local fields, phonons or spin–orbit coupling", "program": "dft", "known_error": "We have no test on magnets, and in our tests on 54 other crystals with direct gaps over 1.2 eV, it missed the refractive index measured below the gap by 3% on average."}, "notes": ["Those differ slightly, which adds to the error of any difference between the runs, and can by itself fail a check.", "In a magnet one shift for all transitions is crude, and those within an ion's own shell, which colour many such crystals, are missing. If p, d or f levels of W form a band edge, spin–orbit coupling mixes them, which can brighten a weak or forbidden transition, though not one that parity forbids, and can shrink the spread between polarisations.", "The onsets share the error of HSE06's gap. In our tests on 44 magnetic insulators of 3d metals, HSE06 missed the measured gap, mostly an edge of absorption, by 0.7 eV on average, and was usually too wide.", "The remaining notes are on the crystal's structure and ground state.", "In our tests on oxides, the gap in r²SCAN with a U missed measured ones by 0.5 eV on average, and was about as often too wide as too narrow.", "r²SCAN+U can choose the wrong magnetic order, or give one to a crystal that really has none."], "caution": "Some of these results are doubtful; see the notes after them.", "values": {"refractive_index_at_long_wavelengths": 1.95, "electronic_permittivity": 3.81, "refractive_index_at_589_nm": 2.01, "refractive_index_at_589_nm_by_polarisation": {"along a": 2.03, "along b": 1.95, "along c": 2.05}, "birefringence_at_long_wavelengths": 0.089, "birefringence_at_589_nm": 0.102, "abbe_number": null, "onset_of_direct_absorption_at_1_per_μm_eV": 3.37, "onset_above_band_gap_eV": 0.92, "onset_of_direct_absorption_at_10_per_μm_eV": 4.81, "direct_absorption_at_589_nm_per_μm": 0, "efficiency_of_an_ideal_solar_cell_0.5_μm_thick_by_direct_absorption_percent": 4.0}, "structure": {"cell": {"a": 3.66, "b": 10.202, "c": 9.723}, "sites": [["Fe", "4a", 0, 0, 0], ["W", "4c", 0, 0.2713, 0.25], ["O", "4c", 0, 0.8149, 0.25], ["O", "8f", 0, 0.1616, 0.111], ["F", "8f", 0, 0.431, 0.1103]], "relaxed_in": "r²SCAN+U (U = 2.5 eV on Fe and 3 eV on W)", "starting_structure": "a calculated one from the Open Quantum Materials Database"}, "ground_state": {"method": "r²SCAN+U", "program": "dft", "energy_above_hull_meV_per_atom": 6, "magnetic_order": "antiferromagnetic"}, "notes_on_the_results": {"notes": ["Every transition is moved up by 0.41 eV, which makes the least direct gap 2.46 eV, as in HSE06. That is also its band gap.", "The transition across r²SCAN+U's least direct gap is forbidden or nearly so: its Kane energy 2|p|²/m is under 0.01 eV. The first transition at that point whose mean Kane energy is 1 eV or more lies 3.01 eV higher.", "Direct absorption that is under 1 per μm, but can still matter in a thick piece, begins at the least direct gap of 2.46 eV.", "Some polarisation reaches 1 per μm at 2.88 eV, and each has done so by 3.37 eV. But they don't all reach it at once until 4.38 eV. By axis, it is first reached at 2.92 eV along a, 3.29 eV along b and 3.37 eV along c.", "Up to 9 eV, the mean ε₂, smoothed, has peaks of 0.19 at 3.6 eV, 7.5 at 5.7 eV and 4.0 at 7.0 eV.", "The mean index rises by 0.0542 from 656 to 486 nm, for an Abbe number of 18.7, which doesn't count, since the crystal absorbs at or near those wavelengths.", "Sunlight (AM1.5G) offers 6.7 mA/cm² above the band gap of 2.46 eV, of which a film 500 nm thick on a mirror, with no reflection at its front, absorbs 2.1. With only the radiative loss of a perfect absorber with that gap, a film's efficiency would be 4.0%.", "The order of its spins splits polarisations that the given structure makes alike, so the spread of the onsets is unsure, and the birefringence may owe something to that order.", "The remaining notes are on the crystal's structure and ground state.", "The crystal's relaxation began in space group P2_1/m with 14 atoms in the primitive cell, and ended within 0.03 Å of the higher symmetry of space group Cmcm."]}, "run_times": {"this_property": ["HSE06 single point with band energies (28 atoms, 24 k-points, bands at 4 k-points, spin-polarised): 2.8 min on 16 vCPUs (AMD EPYC).", "PBEsol+U single point, 2 runs (28 atoms, 8 k-points, spin-polarised): 12 to 25 s each on 4 vCPUs (AMD EPYC).", "PBEsol+U search for the lowest filling of the orbitals (28 atoms, 8 k-points, spin-polarised, light settings): 4.3 min on 4 vCPUs (AMD EPYC).", "HSE06 single point with band energies (28 atoms, 24 k-points, bands at 4 k-points, spin-polarised): 7.6 min on 16 vCPUs (AMD EPYC).", "r²SCAN+U single point with independent-particle optics, 2 runs (28 atoms, 120 k-points, spin-polarised): 63 s (1 k-point for the optics, 79 empty bands) and 49 min (120 empty bands) on 16 vCPUs (AMD EPYC).", "Together these used 16 vCPU-hours."]}}